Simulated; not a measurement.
{"material": "A free film of α (corundum, R-3c) Ga2O3 with (01-12) faces, 3 layers of cations thick, at its crystal's own lattice, bare", "series": ["A free film of α (corundum, R-3c) Ga2O3 with (01-12) faces, at its crystal's own lattice, bare. What changes is the thickness.", "A free film of a compound in the phase α (corundum, R-3c) with (01-12) faces, 3 layers of cations thick, at its crystal's own lattice, bare. What changes is the compound."], "method": "Plane-wave PAW DFT in VASP 6.6.1, with static nuclei and a 600 eV cutoff, on a neutral periodic film of Ga6O9 with 14 Å of vacuum and a dipole correction. It was cut from the crystal's r²SCAN+rVV10 structure (indexed on a cell of 4.991, 4.991 and 13.437 Å at 90.0°, 90.0° and 120.0°), with a face of 4.991 × 5.326 Å at 90.0°. Energies are on a 2×3 k-mesh that is shifted off Γ. Levels are on a 4×4 one with Γ, which can miss a band's edge, and so are HSE06's energies, as differences from r²SCAN+rVV10's. One-shot HSE06 is HSE06's energy and levels on r²SCAN+rVV10's orbitals, without self-consistency. There is no vibrational energy, substrate or electrode. The learned potential PET-MAD, with an electrostatic term of ours, relaxed 376 arrangements of a face on 1 cut between the layers of cations, with the inside held, and then 10 whole films. With its steps, r²SCAN+rVV10 relaxed 1 structure. No larger cell was searched, and no other phase unless the film fell into it. Every atom was free, with no symmetry. The other functionals' values are single points on that structure and on its crystal's. By our own marks, a film keeps its phase if at most a twentieth of its middle layers' bonds break, as few are new, and as vectors they lie within 0.35 Å of the crystal's on average. A bond that moves by over 1.2 Å counts as broken.", "known_errors": ["r²SCAN+rVV10's bare surface energies, as means over Wulff shapes, against 17 measured on oxides, nearly all by calorimetry on powders: 28% off on average (our mark is 25%), and 7 are too large in size; the changes between them are 79% off (mark 50%), and 37 of 49 go the right way. This missed our marks. The measurements disagree too: monoclinic ZrO2 has 3.45 J/m² by its heat of solution (Radha et al., 2009), and 1.93 by that of adsorbing water (Drazin and Castro, 2015).", "r²SCAN+rVV10's shifts of the outer atoms, against 18 from diffraction on TiO2, Al2O3, MgO and ZnO: 64% off on average (our mark is 40%), and 12 are too large in size; 16 of 18 have the right sign. This missed our marks.", "The crystals' ionisation energies in HSE06, one-shot or self-consistent, against 9 from photoemission on oxides and GaN: 7% off on average (our mark is 10%), and 3 are too large in size; the changes between them are 71% off (mark 50%), and 24 of 27 go the right way. This missed our marks.", "A search with twice the effort, from another seed, found a lower form, by over 0.02 J/m², in 0 of 40 bare films that keep their phase. The largest gain was 0.00 J/m², or 0% of their mean surface energy.", "The records give the forms so found, but a film with no such start may have missed as much.", "In PBEsol, Quantum ESPRESSO's energies for each area differ from VASP's by 1.1% on average, in 82 of our bare films.", "On average over the 11 of our bare Ga2O3 films that had both, one-shot HSE06 differs from self-consistent HSE06 by 0.3% in the energy for each area, +0.09 eV (+1.2%) in the ionisation energy and +0.02 eV (+0.5%) in the gap."], "thickness_at_the_crystal's_density_nm": 0.55, "r²SCAN+rVV10_phase": "Of the 16 bonds that its middle has as cut, it has broken 0, and it has made 0 new. As vectors they lie 0.29 Å from the crystal's. The coordination there is 5.5. So it keeps its phase.", "energies": {"about": "The film's energy over that of its crystal, for the area of its two faces, so it's their mean.", "surface_energy_J_per_m2": {"r²SCAN+rVV10": 1.91, "r²SCAN": 1.666, "PBEsol": 1.494, "LDA": 1.738, "one-shot HSE06": 1.481, "HSE06": 1.476, "spread_as_percent_of_the_main_value": 23}, "the_compound's_usual_phase": "β (C2/m)", "the_film's_energy_over_that_phase's_crystal_meV_per_cation": {"r²SCAN+rVV10": 1055.0, "r²SCAN": 949.8, "PBEsol": 850.8, "LDA": 954.9, "one-shot HSE06": 891.5, "HSE06": 889.3}, "its_own_crystal's_part_of_that_meV_per_cation": {"r²SCAN+rVV10": -1.3, "r²SCAN": 28.6, "PBEsol": 24.7, "LDA": -6.1, "one-shot HSE06": 72.4, "HSE06": 73.3}}, "r²SCAN+rVV10_stress": {"about": "The film's stress beyond its crystal's, as the mean of its two faces. It's positive where a face would shrink, and x is along the cell's first axis.", "surface_stress_N_per_m": {"xx": -0.91, "yy": 0.56, "xy": 0.48}}, "levels_eV": {"the_top's_vacuum_over_the_bottom's": {"r²SCAN+rVV10": 1.39, "r²SCAN": 1.4, "PBEsol": 1.28, "LDA": 1.27, "HSE06": 1.5}, "about_the_edges": "Against the vacuum beside each face. The film's own edges are its last filled and first empty levels, wherever in the film they lie. The crystal's edges are those of the bulk, placed by the mean potential at the middle layers' cations, so they leave out surface states and confinement.", "the_film's_own_edges": {"r²SCAN+rVV10": {"top": {"ionisation_energy": 7.62, "electron_affinity": 5.21}, "bottom": {"ionisation_energy": 6.23, "electron_affinity": 3.82}, "gap": 2.41}, "one-shot HSE06": {"top": {"ionisation_energy": 8.52, "electron_affinity": 4.93}, "bottom": {"ionisation_energy": 7.13, "electron_affinity": 3.54}, "gap": 3.59}, "HSE06": {"top": {"ionisation_energy": 8.46, "electron_affinity": 4.9}, "bottom": {"ionisation_energy": 6.96, "electron_affinity": 3.4}, "gap": 3.56}}, "the_crystal's_edges": {"r²SCAN+rVV10": {"top": {"ionisation_energy": 8.57, "electron_affinity": 5.07}, "bottom": {"ionisation_energy": 7.18, "electron_affinity": 3.68}, "gap": 3.5}, "one-shot HSE06": {"top": {"ionisation_energy": 9.34, "electron_affinity": 4.76}, "bottom": {"ionisation_energy": 7.95, "electron_affinity": 3.37}, "gap": 4.58}, "HSE06": {"top": {"ionisation_energy": 9.31, "electron_affinity": 4.69}, "bottom": {"ionisation_energy": 7.81, "electron_affinity": 3.19}, "gap": 4.62}}}, "r²SCAN+rVV10_structure": {"about": "Coordinations are Hoppe's effective ones, with their weighted bond lengths. An anion's charge is Bader's, with its hydrogens'. A face's anions are those down to 1.2 Å under its outer layer of cations.", "space_group_within_0.05_A": "P1", "its_cut_leaves_two_like_faces": false, "the_crystal": {"coordination": 5.7, "bond_A": 1.984, "bader_charge_e": 1.98, "anions": ["6 O on 4 cations at 2.00 Å, -1.32 e"]}, "layers_of_cations_from_the_top": {"coordination": [3.8, 5.5, 4.6], "bond_A": [1.876, 1.984, 1.93], "bader_charge_e": [1.86, 1.95, 1.92]}, "spacings_between_them_A": [2.017, 1.374], "their_changes_from_the_crystal's_percent": [-4.1, -10.3], "each_face's_anions_and_any_foreign_ones_inside": {"top": ["1 O on 2 cations at 1.80 Å, -1.16 e", "2 O on 3 cations at 1.91 Å, -1.26 e"], "bottom": ["2 O on 3 cations at 1.93 Å, -1.26 e", "2 O on 4 cations at 2.02 Å, -1.30 e"]}, "cell_A": [[4.991, 0.0, 0.0], [0.0, 5.326, 0.0], [0.0, 0.0, 19.0]], "fractional_positions": {"O": "0.7571 0.1926 0.6312; 0.3591 0.4381 0.5577; 0.1714 0.9823 0.5536; 0.6626 0.8755 0.4907; 0.8432 0.3606 0.4892; 0.3173 0.2167 0.4197; 0.2048 0.7083 0.4196; 0.6638 0.6136 0.3738; 0.8662 0.1044 0.3688", "Ga": "0.0230 0.3119 0.5771; 0.5228 0.0907 0.5644; 0.4962 0.5214 0.4678; 0.0249 0.9809 0.4614; 0.9759 0.4325 0.3936; 0.5460 0.9484 0.3911"}}, "run_times": ["a crystal's r²SCAN+rVV10 relaxation in VASP, with steps from PET-MAD, 2 runs (10 atoms): 616 to 629 s each on 16 vCPUs (AMD EPYC).", "a search of the faces with the learned potential PET-MAD, 2 runs (15 atoms): 83 to 134 s each on 16 vCPUs (AMD EPYC).", "a film's r²SCAN+rVV10 relaxation in VASP, with steps from PET-MAD (15 atoms): 418 s on 8 vCPUs (AMD EPYC).", "a film's single points in VASP, in r²SCAN+rVV10, r²SCAN, PBEsol and the LDA, with Bader's charges by critic2 (15 atoms): 418 s on 8 vCPUs (Intel Xeon).", "a film's one-shot HSE06 single point in VASP, after one in r²SCAN+rVV10 (15 atoms): 215 s on 16 vCPUs (Intel Xeon).", "a film's HSE06 single point in VASP, after one in r²SCAN+rVV10 (15 atoms): 1,692 s on 32 vCPUs (AMD EPYC).", "a crystal's single points in VASP, in r²SCAN+rVV10, r²SCAN, PBEsol and the LDA, with Bader's charges by critic2 (10 atoms): 284 s on 8 vCPUs (AMD EPYC).", "a crystal's one-shot HSE06 single point in VASP, after one in r²SCAN+rVV10, 3 runs (10 atoms): 357 to 472 s each on 16 vCPUs (AMD EPYC, Intel Xeon).", "a crystal's HSE06 single point in VASP, after one in r²SCAN+rVV10, 3 runs (10 atoms): 3,174 to 6,189 s each on 32 vCPUs (AMD EPYC, Intel Xeon).", "a crystal's single points in VASP, in r²SCAN+rVV10, r²SCAN, PBEsol and the LDA, with Bader's charges by critic2, 2 runs (10 atoms): 281 to 400 s each on 16 vCPUs (AMD EPYC, Intel Xeon)."]}